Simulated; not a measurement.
{"formula": "Ba2PdUS5", "space_group": "Cmc2_1", "property": "Bader charges", "method": {"name": "r²SCAN+rVV10, with Bader's analysis of the density", "program": "our DFT code", "known_error": "In our tests on over 100 crystals, our DFT code's and VASP's mean charges of an element differed by 0.01 e in the median, and by about 0.3 e at most, in perchlorates, where our DFT code's match a calculation with all the electrons."}, "notes": ["Sites are numbered by element in the order of the structure's list, and are given only where an element's atoms differ by 0.05 e or more.", "A Bader charge is not an oxidation state: in a salt it's usually smaller, and in an alloy it also counts how the atoms share the space.", "Our own script averages the atoms' charges, and gives any maximum of the density on a bond between two like atoms of a non-metal or metalloid to those atoms.", "Electrons between the atoms, as in an electride, count as an atom's unless the density has a maximum there.", "The values leave out spin–orbit coupling.", "The remaining notes are on the crystal's structure and ground state.", "A partly filled 5f shell has several states in r²SCAN, and a calculation can end in one that is up to 0.1 eV per atom above the lowest, with another gap and another ranking of the magnetic orders.", "The ground state's moments on uranium are the spins alone, without the orbital moments that spin–orbit coupling brings. The real moments on uranium, and their order, may be quite different, or they may vanish.", "r²SCAN puts the filled 5f levels of uranium too high and the empty ones too low, which can close a gap, and then makes its magnetic order unreliable.", "r²SCAN+rVV10 can give a metal moments that are too large, or that the real one lacks, and can choose the wrong order."], "caution": "The crystal's structure or ground state is in some doubt; see the notes after the results.", "structure": {"cell": {"a": 4.078, "b": 17.655, "c": 12.731}, "sites": [["Ba", "4a", 0, 0.1195, 0], ["Ba", "4a", 0, 0.1194, 0.3581], ["Pd", "4a", 0, 0.4473, 0.2598], ["U", "4a", 0, 0.1906, 0.6768], ["S", "4a", 0, 0.0385, 0.674], ["S", "4a", 0, 0.3035, 0.0366], ["S", "4a", 0, 0.3037, 0.3166], ["S", "4a", 0, 0.3378, 0.6783], ["S", "4a", 0, 0.501, 0.4301]], "relaxed_in": "r²SCAN+rVV10", "starting_structure": "a calculated one from the Alexandria database"}, "values": {"mean_charges_e": {"Ba": 1.47, "Pd": 0.19, "U": 2.1, "S": -1.05}, "charges_of_unlike_sites_e": {"S1": -0.72, "S2": -1.16, "S3": -1.11, "S4": -1.2, "S5": -1.04}, "mean_basin_volumes_Å3": {"Ba": 25.6, "Pd": 19.4, "U": 19.0, "S": 27.9}}, "ground_state": {"method": "r²SCAN+rVV10", "program": "our DFT code", "energy_above_hull_meV_per_atom": 72, "magnetic_order": "ferromagnetic", "kind_of_order_is_decided_in_this_method": false}, "notes_on_the_results": {"notes": ["The remaining notes are on the crystal's structure and ground state.", "The magnetic order is undecided, since the lowest states are too close to rank with confidence."]}, "run_times": {"this_property": ["Our DFT code, r²SCAN+rVV10 single point with Bader charges (18 atoms, 320 k-points, spin-polarised): 6.1 min on 16 vCPUs (Intel Xeon)."]}}